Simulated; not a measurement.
{"formula": "CsRb2OCl", "space_group": "Amm2", "property": "spin–orbit splittings at the band edges", "method": {"name": "r²SCAN with spin–orbit coupling", "program": "dft", "known_error": "In our tests on 11 semiconductors with no atom heavier than tellurium, r²SCAN's split-off energies were typically 5% under the measured ones (in Carrier and Wei, arXiv:cond-mat/0403409), while its gaps are usually too narrow, and its spin splittings have had only one test against measurement (Sakano et al., arXiv:1205.3005)."}, "notes": ["The bands, and so the gap, were made self-consistent with spin–orbit coupling, with no atom moved.", "Coordinates of k are in the reciprocal axes of the conventional cell."], "caution": "The crystal's structure or ground state is in some doubt; see the notes after the results.", "structure": {"cell": {"a": 5.51, "b": 10.499, "c": 11.09}, "sites": [["Cs", "4d", 0, 0.1862, 0], ["Rb", "2a", 0, 0, 0.2919], ["Rb", "2a", 0, 0, 0.6577], ["Rb", "4e", 0.5, 0.2455, 0.2612], ["O", "4d", 0, 0.2369, 0.7526], ["Cl", "2b", 0.5, 0, 0.0688], ["Cl", "2b", 0.5, 0, 0.4803]], "relaxed_in": "r²SCAN+rVV10", "starting_structure": "a calculated one, made by putting other elements into a structure from the Materials Project or the Crystallography Open Database and relaxing it with the learned potential PET-OMat"}, "values": {"r²SCAN_gap_without_the_coupling_eV": 1.03, "r²SCAN_gap_with_the_coupling_eV": 1.02, "valence_top_at": "near k = (0, 0.5, 0)", "conduction_bottom_at": "Γ", "valence_spin_splitting_meV": 11, "conduction_spin_splitting_meV": 0, "conduction_spin_splitting_coefficient_α_eV_Å": "under 0.05"}, "ground_state": {"method": "r²SCAN+rVV10", "program": "dft", "energy_above_hull_meV_per_atom": 51, "magnetic_order": "none"}, "notes_on_the_results": {"notes": ["Without the coupling, neither edge is a threefold level that lies clear of the other bands, so no split-off energy is given.", "Spins at the valence edge: the band's two branches lie 11 meV apart, with their spins along [1 0 0]. The edge is a valley away from the k-points at which time reversal makes them meet, so it has no linear coefficient.", "Spins at the conduction edge: the band's two branches lie within 1 meV of each other. Near Γ they have no splitting that is linear in k, or one with a coefficient under 0.05 eV Å. The fit gives about 0.009, which is too small to be resolved here.", "The remaining notes are on the crystal's structure and ground state.", "At its size, the gap in r²SCAN+rVV10 is typically 20 to 40% too narrow, by our tests, and can be under half the real one."]}, "run_times": {"this_property": ["r²SCAN single point, 2 runs (10 atoms): 16 s (32 k-points) and 31 s (128 k-points) on 4 vCPUs (Intel Xeon).", "r²SCAN single point with band energies, 2 runs (10 atoms, 32 k-points): 20 s (bands at 15 k-points) and 36 s (bands at 53 k-points) on 4 vCPUs (Intel Xeon).", "r²SCAN+SOC single point with band energies (10 atoms, 32 k-points, with a search for the band edges over many further k-points): 69 s on 16 vCPUs (Intel Xeon).", "Together these used 25 vCPU-minutes."]}}